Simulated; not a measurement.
{"formula": "RbMgHF2", "space_group": "P4/mmm", "property": "spin–orbit splittings at the band edges", "method": {"name": "r²SCAN with spin–orbit coupling", "program": "dft", "known_error": "In our tests on 11 semiconductors with no atom heavier than tellurium, r²SCAN's split-off energies were typically 5% under the measured ones (in Carrier and Wei, arXiv:cond-mat/0403409), while its gaps are usually too narrow, and its spin splittings have had only one test against measurement (Sakano et al., arXiv:1205.3005)."}, "notes": ["The bands, and so the gap, were made self-consistent with spin–orbit coupling, with no atom moved.", "The crystal has an inversion, which with time reversal keeps every level twofold, so no band's spins are split.", "The remaining notes are on the crystal's structure and ground state.", "The gap in r²SCAN is typically 20 to 30% too narrow, by our tests."], "structure": {"cell": {"a": 4.076, "c": 4.068}, "sites": [["Rb", "1a", 0, 0, 0], ["Mg", "1d", 0.5, 0.5, 0.5], ["H", "1c", 0.5, 0.5, 0], ["F", "2e", 0, 0.5, 0.5]], "relaxed_in": "r²SCAN", "starting_structure": "a calculated one from the Alexandria database"}, "values": {"r²SCAN_gap_without_the_coupling_eV": 6.23, "r²SCAN_gap_with_the_coupling_eV": 6.23, "valence_top_at": "R", "conduction_bottom_at": "Z", "valence_spin_splitting_meV": 0, "valence_spin_splitting_coefficient_α_eV_Å": 0, "conduction_spin_splitting_meV": 0, "conduction_spin_splitting_coefficient_α_eV_Å": 0}, "ground_state": {"method": "r²SCAN", "program": "dft", "energy_above_hull_meV_per_atom": 20, "magnetic_order": "none"}, "notes_on_the_results": {"notes": ["Without the coupling, neither edge is a threefold level that lies clear of the other bands, so no split-off energy is given."]}, "run_times": {"this_property": ["r²SCAN+SOC single point with band energies (5 atoms, 128 k-points, with a search for the band edges over many further k-points): 6 s on 4 vCPUs (AMD EPYC)."]}}